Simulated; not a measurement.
{"formula": "Rb2KAgF6", "space_group": "I4/m", "property": "altermagnetism and spin splitting", "method": {"name": "r²SCAN", "program": "dft", "known_error": "Its classing of a given order agreed with a second analysis for all 137 antiferromagnets in our tests, so it is as sure as the calculated order and structure."}, "notes": ["In the calculated order, spins are opposed in half of the Ag–Ag pairs at 6.33 Å and in half at 6.42 Å. The real crystal's pattern can be another.", "The remaining notes are on the crystal's structure and ground state.", "r²SCAN can choose the wrong magnetic order, or give one to a crystal that really has none."], "caution": "The crystal's structure or ground state is in some doubt; see the notes after the results.", "values": {"is_altermagnet": false, "largest_spin_moment_within_a_sphere_μB": 0.97}, "structure": {"cell": {"a": 6.327, "c": 9.206}, "sites": [["Rb", "4d", 0, 0.5, 0.25], ["K", "2a", 0, 0, 0], ["Ag", "2b", 0, 0, 0.5], ["F", "4e", 0, 0, 0.274], ["F", "8h", 0.2171, 0.3347, 0]], "relaxed_in": "r²SCAN", "starting_structure": "a calculated one, made by putting other elements into a structure from the Materials Project or the Crystallography Open Database and relaxing it with the learned potential PET-OMat"}, "ground_state": {"method": "r²SCAN", "program": "dft", "energy_above_hull_meV_per_atom": 0, "magnetic_order": "antiferromagnetic"}, "notes_on_the_results": {"notes": ["It isn't an altermagnet, since a translation takes one spin's atoms to the other's, which makes the two spins' bands the same at every k-point. None of the orders that were searched is one.", "The remaining notes are on the crystal's structure and ground state.", "Without a U, the gap in r²SCAN of a compound with moments on an open d shell can be several times too narrow."]}}